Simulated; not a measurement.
{"molecule": "LaCl3(py)", "what": "The cross section and rate for the ionisation of trichloro(pyridine)lanthanum by electrons, with its polarisability, in the gas", "formula": "C5H5Cl3LaN", "ligands": {"py": "pyridine"}, "about": "Each species is calculated as one molecule in vacuum, in its lowest form found. Molecules are chosen to fill series, and some have never been made.", "series": ["The ions of MCl3(py), in the gas", "The ions of LaCl3L (L neutral), in the gas"], "method": {"structure": "The lowest form found of the neutral, a singlet, from starts that the learned potential OrbMol-v2 proposed. It was relaxed in ωB97X-D3(BJ), in PySCF.", "cross_section": "The binary-encounter-Bethe (BEB) model of Kim and Rudd (Phys. Rev. A 50, 3954), a formula with no fitted constant, on the binding and kinetic energies of Hartree–Fock orbitals from PySCF 2.15.1. Those are in def2-TZVP. The level with the largest share (95%) of the orbital that ωB97X-D3(BJ)'s ion lacks is moved to ωB97M-V's vertical ionisation energy, as is any that lies above that, and the others keep Hartree–Fock's energies, which are often too deep. The rates depend strongly on those levels, so they're rougher than the peak. It's the total over all the ions that a collision gives, but leaves out excitation followed by autoionisation. Orbitals of like energies are listed together. Atoms beyond Ne have that basis uncontracted, and SBKJC core potentials, after Huo and Kim (Chem. Phys. Lett. 319, 576). Ionisation from those cores is left out.", "on_G₀W₀'s_levels": "The same sum, on ωB97X-D3(BJ)'s orbitals in that basis, with their binding energies from PySCF's G₀W₀ (density-fitted, by analytic continuation), and with no level moved. Each estimates a band of the photoelectron spectrum, without spin–orbit coupling, though beyond about 20 eV a real band often breaks up into satellites. Levels that DFT puts deeper than 40 eV only keep DFT's energies, and are marked so. A level's make-up is Löwdin's, in the free atoms' orbitals.", "dipole_and_polarisability": "ωB97M-V without its VV10 term, in PySCF, with all electrons in x2c-TZVPPall and diffuse functions. The polarisability is the electronic part alone, from the dipole in small static fields."}, "checks_against_measurements": ["On 1 measured peak cross section of a transition metal's compound, BEB on Hartree–Fock's levels is off by 0.30 Å² (2.0%), but that is too few to judge. BEB on G₀W₀'s levels is off by 9.7%.", "The rates, and the cross sections away from the peak, aren't checked.", "On 23 measured first photoelectron bands of transition metals' compounds (mostly closed shells), G₀W₀ is off by a mean of 0.25 eV (2.6%) and at most 0.7 eV, which passes the limit of 5% that was set beforehand. Their deeper levels aren't checked.", "On 16 measured polarisabilities (of hydrides, halides, three metallocenes and OsO4), ωB97M-V is off by a mean of 0.31 Å³ (3.6%), which passes the limit of 6% that was set beforehand, as do its trends. It had no case like this one, so this counts as unchecked."], "vertical_ionisation_energy_eV": {"ωB97M-V": 10.53, "PBE0-D3(BJ)": 9.88, "r²SCAN-D4": 9.51, "B2GP-PLYP-D3(BJ)": 10.51}, "Hartree–Fock_orbitals_[binding_eV,kinetic_eV,electrons]": [[10.8, 28.7, 2], [11.5, 23.2, 6, "moved to the ionisation energy"], [11.6, 22.9, 4], [11.8, 21.6, 2], [12.1, 29.0, 2], [12.3, 22.8, 4], [12.6, 23.2, 2], [13.8, 46.2, 2], [15.6, 38.3, 2], [16.5, 29.2, 2], [17.2, 37.7, 2], [17.7, 33.0, 2], [19.0, 34.7, 2], [19.5, 42.3, 2], [21.1, 27.7, 2], [24.8, 42.2, 4], [26.4, 21.2, 4], [27.8, 15.9, 2], [28.6, 24.3, 2], [29.6, 42.1, 2], [29.9, 18.6, 4], [31.1, 43.5, 2], [36.1, 49.0, 2], [49.3, 17.0, 2], [307.8, 435.9, 10], [425.6, 601.9, 2]], "BEB_cross_section_Å²": {"12 eV": 0.848, "15 eV": 4.46, "20 eV": 10.1, "30 eV": 17.8, "50 eV": 24.5, "70 eV": 25.8, "100 eV": 24.9, "200 eV": 19.5, "500 eV": 11.3, "1000 eV": 6.85}, "its_peak": {"eV": 72, "Å²": 25.8}, "BEB_rate_coefficient_for_Maxwellian_electrons_m³_per_s": {"kT = 2 eV": {"value": 6.2e-16, "with_the_methods'_highest_and_lowest_ionisation_energies": [6.2e-16, 9e-16]}, "kT = 3 eV": {"value": 5.4e-15, "with_the_methods'_highest_and_lowest_ionisation_energies": [5.4e-15, 6.9e-15]}, "kT = 5 eV": {"value": 3.6e-14, "with_the_methods'_highest_and_lowest_ionisation_energies": [3.6e-14, 4.1e-14]}, "kT = 10 eV": {"value": 1.8e-13, "with_the_methods'_highest_and_lowest_ionisation_energies": [1.8e-13, 2e-13]}}, "on_G₀W₀'s_levels": {"G₀W₀_levels_[binding_eV,kinetic_eV,electrons,make-up]": [[10.7, 23.3, 8, "97% Cl 3p"], [11.0, 23.0, 4, "81% Cl 3p"], [11.1, 28.8, 2, "77% C 2p, 20% Cl 3p"], [11.5, 22.9, 6, "84% Cl 3p"], [11.9, 33.5, 2, "68% C 2p, 27% N 2p"], [12.3, 46.4, 2, "45% N 2p, 27% C 2p"], [14.4, 39.0, 2, "61% C 2p, 29% H 1s"], [15.2, 30.5, 2, "61% C 2p, 34% N 2p"], [15.6, 38.5, 2, "53% C 2p, 20% H 1s"], [16.2, 33.7, 2, "71% C 2p, 24% H 1s"], [17.4, 35.7, 2, "42% C 2p, 37% H 1s"], [17.6, 42.6, 2, "75% C 2p"], [19.1, 27.8, 2, "54% C 2p, 25% H 1s"], [21.9, 43.1, 4, "42% C 2p, 29% C 2s"], [22.6, 18.8, 4, "76% Cl 3s"], [23.2, 15.0, 2, "87% Cl 3s"], [25.6, 44.9, 2, "59% C 2s"], [26.0, 31.0, 2, "72% La 5p"], [26.6, 20.5, 2, "76% La 5p"], [26.6, 27.3, 2, "58% La 5p"], [26.7, 31.7, 2, "43% La 5p, 26% C 2s"], [30.6, 49.5, 2, "38% N 2s, 33% C 2s"], [44.5, 17.2, 2, "98% La 5s", "DFT's"], [281.7, 435.4, 10, "99% C 1s", "DFT's"], [394.3, 601.3, 2, "100% N 1s", "DFT's"]], "BEB_cross_section_Å²": {"12 eV": 1.2, "15 eV": 5.34, "20 eV": 11.7, "30 eV": 20.5, "50 eV": 27.5, "70 eV": 28.7, "100 eV": 27.6, "200 eV": 21.5, "500 eV": 12.4, "1000 eV": 7.45}, "its_peak": {"eV": 70, "Å²": 28.7}, "BEB_rate_coefficient_for_Maxwellian_electrons_m³_per_s": {"kT = 2 eV": 7.6e-16, "kT = 3 eV": 6.5e-15, "kT = 5 eV": 4.2e-14, "kT = 10 eV": 2.1e-13}, "agreement": "Its first level, at 10.66 eV, is 1% above ωB97M-V's vertical ionisation energy without its spin–orbit shift. Its peak is 11% above that on Hartree–Fock's levels, and its rate at kT = 3 eV is 19% above theirs."}, "in_ωB97M-V": {"dipole_moment_D": 7.76, "mean_polarisability_Å³": 22.4}, "atoms_in_ωB97X-D3(BJ)_Å": "La 0.000 0.000 0.000; Cl 0.560 -1.125 -2.309; Cl 0.380 -1.450 2.145; Cl -1.562 2.105 0.222; C 2.144 2.663 0.554; C 3.286 3.457 0.594; C 4.453 2.978 -0.001; C 4.438 1.727 -0.617; C 3.254 0.997 -0.612; N 2.134 1.456 -0.033; H 1.199 2.996 0.994; H 3.253 4.433 1.082; H 5.368 3.577 0.013; H 5.328 1.317 -1.100; H 3.185 0.017 -1.095", "run_times": ["ωB97X-D3(BJ) relaxations of a neutral species, with its vibrations, and its single points in four functionals and with spin–orbit coupling, and its ions at that structure, its Hartree–Fock orbitals and its dipole in small fields, in PySCF (15 atoms): 1,504 s on 16 vCPUs (AMD EPYC).", "ωB97X-D3(BJ) single points of a neutral and its cation, with the neutral's Hartree–Fock orbitals and G0W0 levels, in PySCF (15 atoms): 231 s on 16 vCPUs (Intel Xeon)."]}